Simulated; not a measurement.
{"formula": "SrPdGa3", "space_group": "I4mm", "property": "plasma frequency and Fermi velocity", "method": {"name": "r²SCAN", "program": "The DFT code and BoltzTraP2 26.3.1", "known_error": "In our tests on 28 metals, its plasma frequencies missed the measured ones by 13% in the median and were mostly too high, most of all in the magnets Fe and FeSn, at 1.7 and 2.6 times the measured."}, "notes": ["BoltzTraP2 interpolated the bands from 180 irreducible k-points. The sums over the Fermi surface are at 300 K, without spin–orbit coupling. The plasma frequency is Drude's, unscreened. All electrons are taken to have one mean free path λ, which isn't calculated. Correlations that make electrons heavier are left out."], "values": {"plasma_frequency_eV": 5.78, "rms_fermi_velocity_1e5_m_per_s": 8.32, "resistivity_times_mean_free_path_1e-16_ohm_m2": 12.6, "lowest_plasma_frequency_eV": 5.23, "highest_plasma_frequency_eV": 6.04, "resistivity_times_mean_free_path_along_best_axis_1e-16_ohm_m2": 11.3, "resistivity_times_mean_free_path_along_worst_axis_1e-16_ohm_m2": 16.3}, "structure": {"cell": {"a": 4.354, "c": 10.778}, "sites": [["Sr", "2a", 0, 0, 0], ["Pd", "2a", 0, 0, 0.371], ["Ga", "2a", 0, 0, 0.6061], ["Ga", "4b", 0, 0.5, 0.2506]], "relaxed_in": "r²SCAN", "starting_structure": "a calculated one from the Alexandria database"}, "ground_state": {"method": "r²SCAN", "program": "dft", "energy_above_hull_meV_per_atom": 29, "magnetic_order": "none"}, "notes_on_the_results": {"notes": ["The plasma frequency is 6.04 eV in the ab plane and 5.23 along c, with a root mean square of 5.78. On their own k-mesh, these sums have 0.38 states per eV and atom at the Fermi level.", "The resistivity times λ is 11.3 × 10⁻¹⁶ Ω m² in the ab plane and 16.3 along c, with a harmonic mean of 12.6.", "The remaining notes are on the crystal's structure and ground state.", "The crystal lies 29 meV per atom above another structure of this formula, one from the Materials Project in space group Cmcm."]}, "run_times": {"this_property": ["r²SCAN single point with band energies, 3 runs (5 atoms, 512 k-points): from 26 s (bands at 180 k-points) to 33 s (bands at 89 k-points) on 4 vCPUs, summing to 85 s.", "BoltzTraP2, band interpolation and Boltzmann transport, 2 runs (5 atoms, 3 bands): 10 s (89 irreducible k-points) and 10 s (180 irreducible k-points) on 4 vCPUs (Intel Xeon).", "Together these used 7.0 vCPU-minutes."]}}